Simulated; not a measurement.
{"formula": "LaAlO3", "space_group": "Cmcm", "property": "relaxed structure and formation energy", "method": {"name": "r²SCAN", "program": "dft", "known_error": "On oxides and halides in our tests, it missed measured formation enthalpies by 0.07 eV per atom and volumes by 1% on average. Its competing phases and elements may have used any of our builds. Put on one zero, their energies agreed within 0.13 meV per atom in nine of ten, but about one magnetic run in fifty ended in another state."}, "notes": ["A learned potential took the relaxation's first steps, and DFT finished it. No distortion of lower symmetry was looked for, except any that an order of spins or orbitals brings, so the crystal may be unstable against one.", "The hull is built from a list of measured and predicted phases of these elements, in the same method. Most of those were relaxed by a learned potential and then loosely by DFT, which in a few left the potential's cell as it was.", "A label such as La1 counts that element's sites, in the structure's order.", "The formation energy is relative to double hcp La, fcc Al and O₂ molecules.", "The relaxed crystal is itself among the listed phases, one from the Materials Project.", "The gap in r²SCAN is typically 20 to 30% too narrow, by our tests."], "structure": {"cell": {"a": 12.304, "b": 7.095, "c": 10.177}, "sites": [["La", "4a", 0, 0, 0], ["La", "8e", 0.3292, 0, 0], ["Al", "4c", 0, 0.406, 0.25], ["Al", "8g", 0.1289, 0.7944, 0.25], ["O", "4c", 0, 0.9042, 0.25], ["O", "8f", 0, 0.3118, 0.0911], ["O", "8g", 0.1191, 0.5458, 0.25], ["O", "16h", 0.1773, 0.1565, 0.5936]], "relaxed_in": "r²SCAN", "before_relaxation": {"source": "a calculated one from the Alexandria database", "space_group": "Cmcm", "cell": {"a": 12.377, "b": 7.116, "c": 10.24}, "sites": [["La", "4a", 0, 0, 0], ["La", "8e", 0.3281, 0, 0], ["Al", "4c", 0, 0.4049, 0.25], ["Al", "8g", 0.1289, 0.7946, 0.25], ["O", "4c", 0, 0.9061, 0.25], ["O", "8f", 0, 0.3104, 0.0905], ["O", "8g", 0.1198, 0.5446, 0.25], ["O", "16h", 0.1776, 0.1562, 0.5932]]}}, "values": {"formation_energy_eV_per_atom": -3.567, "energy_above_hull_meV_per_atom": 50, "cohesive_energy_eV_per_atom": 6.78, "band_gap_eV": 5.01, "gap_is_direct": true, "least_direct_gap_eV": 5.01, "density_g_per_cm3": 4.8, "volume_Å3_per_atom": 14.81, "magnetic_order": "none", "dimensions_of_bonding": 3, "is_polar": false, "nearest_neighbours_Å": {"Al–O": 1.73, "La–O": 2.37}, "neighbours": {"La1 and La2": "8 O at 2.37 to 2.66 Å [distorted LaO₈ cube]", "Al1 and Al2": "4 O at 1.73 to 1.77 Å [AlO₄, with angles of 102 to 135°]", "O1 and O3": "2 Al at 1.77 Å (128° apart) and 2 La at 2.63 to 2.64 Å", "O2 and O4": "1 Al at 1.73 to 1.75 Å and 3 La at 2.37 to 2.66 Å"}, "shortest_distances_of_other_pairs_Å": {"Al–Al": 3.17, "La–Al": 3.33}, "lowest_mixture_of_other_formulas": [{"formula": "La4Al2O9", "space_group": "P2_1/c", "share_of_atoms": 0.75, "formation_energy_eV_per_atom": -3.627, "structure_is_from": "the Materials Project"}, {"formula": "Al2O3", "space_group": "R-3c", "share_of_atoms": 0.25, "formation_energy_eV_per_atom": -3.308, "structure_is_from": "the Materials Project"}], "energy_above_that_mixture_meV_per_atom": -20}, "measured": ["Measured on LaAlO3 (perovskite, R-3c): band gap 5.6 eV.", "Measured on LaAlO3 (R-3c): band gap 5.6 eV (single crystal, optical measurement).", "Measured on LaAlO3 (phase not stated): band gap 5.8 eV.", "Measured on LaAlO3 (pseudocubic perovskite, R-3c): density 6.51 g/cm³ (single crystal, 298 K).", "Measured on LaAlO3 (perovskite, R-3c): density 6.532 g/cm³ (from unit-cell volume).", "Measured on LaAlO3 (rhombohedral perovskite, R-3c): density 6.51 g/cm³.", "Measured on LaAlO3 (perovskite, R-3c): formation enthalpy -1801.6 kJ/mol (298 K).", "Measured on LaAlO3 (perovskite, R-3c): formation enthalpy -1801.6 kJ/mol, or -3.7345 eV/atom (298 K).", "Measured on LaAlO3 (Pm-3m): volume 11.08 Å³/atom (diffraction)."], "notes_on_the_results": {"notes": ["Through its 8 O, each La shares edges with 6 La and 4 Al, and corners with 2 La and 2 Al. Through its 4 O, each Al shares edges with 4 La, and corners with 2 La and 2 Al (Al–O–Al 128°).", "The crystal lies 50 meV per atom above another structure of this formula, a measured one (COD 1521190) in space group R-3c. That structure has a formation energy of −3.617 eV per atom and 10.9 Å³ per atom, and is listed with 10 atoms in its primitive cell. On its own mesh of k-points, that structure's gap is 4.4 eV in r²SCAN.", "No moments survive from a start with parallel spins.", "The band gap is direct, at Γ."]}, "run_times": {"relaxation_and_ground_state": ["The learned potential PET-MAD, first guess at the structure, which DFT may not use (30 atoms): 26 s on 4 vCPUs (AMD EPYC).", "r²SCAN single point (30 atoms, 24 k-points, spin-polarised): 29 s on 4 vCPUs (AMD EPYC).", "r²SCAN single point (30 atoms, 108 k-points): 13 s on 16 vCPUs (AMD EPYC).", "r²SCAN relaxation (30 atoms, 24 k-points, 5 steps): 11 s on 16 vCPUs (AMD EPYC).", "r²SCAN single point with band energies, 2 runs (30 atoms, 24 k-points): 9 s (bands at 12 k-points) and 13 s (bands at 44 k-points) on 16 vCPUs (AMD EPYC).", "Together these used 16 vCPU-minutes."]}}